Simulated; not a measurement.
{"formula": "K2Zn2CrSe4", "space_group": "C2/m", "property": "relaxed structure and formation energy", "method": {"name": "r²SCAN+rVV10", "program": "dft"}, "notes": ["A learned potential took the relaxation's first steps, and DFT finished it. No distortion of lower symmetry was looked for, except any that an order of spins or orbitals brings, so the crystal may be unstable against one.", "The hull is built from a list of measured and predicted phases of these elements, in the same method. Most of those were relaxed by a learned potential and then loosely by DFT, which in a few left the potential's cell as it was.", "In our tests the cohesive energies of 22 transition metals missed by 0.4 eV per atom on average, and a compound carries its elements' errors in proportion.", "A label such as Se1 counts that element's sites, in the structure's order.", "Our list of phases has no other structure of this formula, so none was compared.", "Its gap is called direct or indirect in the zone of the magnetic cell, which is twice as large as the crystal's primitive cell and folds its bands.", "Without a U, the gap in r²SCAN+rVV10 of a compound with moments on an open d shell can be several times too narrow.", "r²SCAN+rVV10 can choose the wrong magnetic order, or give one to a crystal that really has none."], "structure": {"cell": {"a": 15.947, "b": 3.881, "c": 7.435, "beta": 107.64}, "sites": [["K", "4i", 0.1227, 0, 0.5377], ["Zn", "4i", 0.3283, 0, 0.0101], ["Cr", "2a", 0, 0, 0], ["Se", "4i", 0.2172, 0, 0.1988], ["Se", "4i", 0.4789, 0, 0.2151]], "relaxed_in": "r²SCAN+rVV10", "before_relaxation": {"source": "a calculated one from the Alexandria database", "space_group": "C2/m", "cell": {"a": 16.414, "b": 3.927, "c": 7.533, "beta": 107.38}, "sites": [["K", "4i", 0.1231, 0, 0.5352], ["Zn", "4i", 0.3279, 0, 0.0081], ["Cr", "2a", 0, 0, 0], ["Se", "4i", 0.2191, 0, 0.1992], ["Se", "4i", 0.477, 0, 0.2085]]}}, "values": {"formation_energy_eV_per_atom": -1.031, "energy_above_hull_meV_per_atom": 8, "cohesive_energy_eV_per_atom": 3.23, "band_gap_eV": 1.51, "gap_is_direct": false, "least_direct_gap_eV": 1.56, "density_g_per_cm3": 4.37, "volume_Å3_per_atom": 24.36, "magnetic_order": "antiferromagnetic", "kind_of_order_is_decided_in_this_method": true, "net_moment_μB_per_formula_unit": 0.0, "dimensions_of_bonding": 3, "is_polar": false, "nearest_neighbours_Å": {"Zn–Se": 2.42, "Cr–Se": 2.6, "K–Se": 3.3}, "neighbours": {"K": "7 Se at 3.30 to 3.40 Å", "Zn": "4 Se (1 at 2.42, 2 at 2.45 and 1 at 2.57 Å) [ZnSe₄ tetrahedron, angles 103 to 116°]", "Cr": "6 Se (4 at 2.60 and 2 at 3.33 Å) [CrSe₆ octahedron, uneven bonds, angles 83 to 97°]", "Se1": "3 Zn (2 at 2.45 and 1 at 2.57 Å), 3 K (1 at 3.30 and 2 at 3.33 Å) and 1 Cr at 3.33 Å", "Se2": "1 Zn at 2.42 Å, 2 Cr at 2.60 Å and 4 K (2 at 3.38 and 2 at 3.40 Å)"}, "shortest_distances_of_other_pairs_Å": {"Zn–Zn": 3.13, "Zn–Cr": 3.38, "K–Zn": 3.75, "K–K": 3.78, "Cr–Cr": 3.88, "K–Cr": 3.88}, "lowest_mixture_of_other_formulas": [{"formula": "K2Zn3Se4", "space_group": "Ibam", "share_of_atoms": 0.571, "formation_energy_eV_per_atom": -1.054, "structure_is_from": "the Materials Project"}, {"formula": "KCrSe2", "space_group": "R-3m", "share_of_atoms": 0.381, "formation_energy_eV_per_atom": -1.133, "structure_is_by_analogy": true}, {"formula": "CrZn2", "space_group": "P6_3/mmc", "share_of_atoms": 0.048, "formation_energy_eV_per_atom": -0.109, "structure_is_by_analogy": true}], "energy_above_that_mixture_meV_per_atom": 8}, "notes_on_the_results": {"notes": ["Through its 4 Se, Zn shares edges with 2 Zn and 2 Cr, and corners with 2 Zn (Zn–Se–Zn 105°) and 1 Cr. Through its 6 Se, Cr shares edges with 4 Zn and 2 Cr, and corners with 2 Zn. That count leaves out K.", "The formation energy is relative to bcc K, hcp Zn, antiferromagnetic bcc Cr and trigonal Se."], "on_the_method": {"known_error": "On compounds with a large volume per atom in our tests, it missed measured formation enthalpies by 0.06 eV per atom and volumes by 1.7% on average. Its competing phases and elements may have used any of our builds. Put on one zero, their energies agreed within 0.13 meV per atom in nine of ten, but about one magnetic run in fifty ended in another state."}}, "run_times": {"relaxation_and_ground_state": ["The learned potential PET-OMat, first guess at the structure, which DFT may not use (9 atoms): 6 s on 4 vCPUs (AMD EPYC).", "r²SCAN+rVV10 single point, 6 runs (spin-polarised): from 5 s (9 atoms, 36 k-points, light settings) to 24 s (18 atoms, 18 k-points, light settings) on 4 vCPUs, summing to 90 s.", "r²SCAN+rVV10 single point, 7 runs (spin-polarised): from 4 s (18 atoms, 25 k-points, light settings) to 23 s (18 atoms, 96 k-points) on 16 vCPUs, summing to 75 s.", "r²SCAN+rVV10 relaxation (9 atoms, 48 k-points, spin-polarised, 6 steps): 14 s on 16 vCPUs (Intel Xeon).", "r²SCAN+rVV10 single point with band energies, 3 runs (18 atoms, 96 k-points, spin-polarised): from 36 s (bands at 15 k-points) to 63 s (bands at 63 k-points) on 16 vCPUs (Intel Xeon), summing to 2.3 min.", "Together these used 67 vCPU-minutes."]}}